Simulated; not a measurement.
{"property": "adsorption energy", "adsorbate": "SiH2I2", "adsorbate_name": "diiodosilane", "adsorbate_formula": "H2I2Si", "surface": "α-cristobalite SiO₂(101) with 4.9 single silanols per nm²", "series": ["Adsorption of the disubstituted silanes, SiH2X2, on α-cristobalite SiO₂(101) with 4.9 single silanols per nm², changing the group X", "Adsorption of SiH2I2 on hydroxylated crystalline oxides, changing the oxide", "Adsorption of SiH2I2 on hydroxylated SiO₂, changing its form and face", "Adsorption of SiH2I2 on the metals, nitrides and oxides that meet in selective deposition, changing the surface", "Adsorption of SiH2I2 on α-cristobalite SiO₂(101), changing how the surface is ended"], "definition": "The energy of the slab with one adsorbate, less those of the relaxed clean slab and the free adsorbate, so that a negative one means binding. It has no zero-point, thermal or spin–orbit term.", "method": "Plane-wave PAW DFT, with a dipole correction and Gaussian smearing of 0.01 eV, extrapolated to none. r²SCAN+rVV10 relaxed the slabs at a cutoff of 570 eV with the Γ point. rev-vdW-DF2, RPBE-D3, HSE06-D3 and ωB97M-V are self-consistent single points on those structures, at 510 eV (570 for ωB97M-V). D3 is the dftd3 library's, with zero damping for RPBE and Becke–Johnson damping for HSE06. The free adsorbate is in a box, at Γ. The DFT code's cutoffs are the middle of a smooth edge, and its single points have its search for lower electronic states. The slab's runs have no spin, and that with the adsorbate was tested for a magnetic state.", "slab": "The slab was cut from the bulk crystal, with two sheets of tetrahedra. Its lowest layers are held at the bulk's places, and their cut bonds are capped with H. Its top was annealed with the learned potential PET-MAD-S 1.6, and r²SCAN+rVV10 then chose among several forms. Its cell has 64 O, 32 Si and 16 H, and one adsorbate on one side, which is 0.61 per nm².", "search": "The learned potential PET-MAD with D3 proposed poses from 80 starts and 48 further moves. DFT took a few steps in 10 trials, and went on to relax 4. The search was for the whole molecule, and didn't look for its reactions, whose products may lie much lower. Starts were put in contact, so a barrier may lie between the gas and a structure here.", "known_errors": "Against 14 measured energies of small molecules on hydroxylated silica, r²SCAN+rVV10 failed our check. It missed them by 0.51 eV on average (95% of their mean), mostly binding too strongly, and changes between like cases by 0.30 eV (326%). The other methods' errors in the energies were 83% in rev-vdW-DF2, 78% in RPBE-D3, 101% in HSE06-D3 and 93% in ωB97M-V. All but one of those cases set a powder against the best site of a small patch of glass, which has deep hollows and strained Si. They leave out additions across a Si–O bond, by a rule made after the first results. On quartz, the one crystal, r²SCAN+rVV10's error was 5%. None of those adsorbates had I or Si. In 76 adsorptions of molecules on silicon and, less often, its oxide and nitride, mostly weak ones, the mean differences from our values corrected to CCSD(T) were 8% (0.05 eV) for r²SCAN+rVV10, 10% for rev-vdW-DF2, 12% for ωB97M-V, 15% for RPBE-D3 and 17% for HSE06-D3. In 70 random cases, two searches that were at least as thorough as this one differed by over 0.05 eV in five (by up to 1.2 eV, or about 50%), and in a sixth only one of them found a minimum with the molecule whole. So a lower structure is missed in a few per cent or more. In 25 cases, 1.3 to 2 times the area moved the energy by 0.02 eV on average (1%), and 0.19 at most. In 27 cases on nine crystalline faces, a slab half as thick again moved it by 0.01 eV on average (1%) and 0.08 at most, but on rutile TiO₂(110) the thickness moved it by up to 0.3 eV (12%).", "adsorption_energy_eV": {"r²SCAN+rVV10": -0.51, "rev-vdW-DF2": -0.44, "RPBE-D3": -0.48, "HSE06-D3": -0.68, "ωB97M-V": -0.55}, "agreement": "The 5 functionals agree on the sign. They span 0.24 eV, or 47% of r²SCAN+rVV10's value.", "log10_of_the_desorption_rate_per_s": {"about": "Only an estimate, which takes the binding energy for the barrier. Its prefactor of 1e16 per second is assumed, and could be off by two or three powers of ten. Each 0.1 eV of error in the energy is about another, and r²SCAN+rVV10 mostly binds too strongly, so the true rate is probably higher, and may lie outside the range. A reaction may come first.", "150 °C": {"r²SCAN+rVV10": 10, "range_over_the_functionals": [8, 11]}, "300 °C": {"r²SCAN+rVV10": 12, "range_over_the_functionals": [10, 12]}}, "in_r²SCAN+rVV10": {"geometry": {"about": "A bond here is a distance within 0.4 Å of the sum of two covalent radii, or 0.3 Å with H.", "binding": "No atom of it is within bonding distance of the surface. It accepts 1 hydrogen bond.", "hydrogen_bonds_ang": [{"surface O–H···I": 2.86}], "height_of_its_lowest_I_over_the_outermost_O_ang": 1.34, "its_most_changed_bonds_free_and_adsorbed_ang": {"I–Si": [[2.435, 2.45], [2.435, 2.446]], "Si–H": [[1.475, 1.473], [1.475, 1.475]]}, "largest_move_in_the_slab_but_for_H_ang": {"O": 0.4}, "shortest_distance_to_its_periodic_images_ang": 9.34}, "parts_of_the_energy_eV": {"straining_the_slab": 0.08, "straining_the_adsorbate": 0.0, "joining_the_two_in_those_shapes": -0.59}, "rVV10's_term_within_the_whole_eV": -0.29, "bader_charges_e": {"net_on_the_adsorbate's_atoms": 0.07, "at_its_closest_bonds_before_and_after": {"surface H (which had bonds to 1 O)": [0.62, 0.6], "adsorbate I (which had bonds to 1 Si)": [-0.59, -0.55]}}, "dipole_of_the_free_adsorbate_debye": 0.78, "shift_of_the_vacuum_level_on_adsorption_eV": -0.17, "vibrations": {"about": "Harmonic and unscaled. The slab is fixed. Modes against the surface are rough, and those under 100 cm⁻¹ aren't listed.", "free_per_cm": [2261, 2242, 929, 792, 664, 497, 395, 326], "adsorbed_per_cm": [2283, 2251, 921, 775, 650, 494, 383, 323], "change_of_zero_point_energy_on_adsorption_eV": 0.01}, "other_relaxed_structures": [{"binding": "No atom of it is within bonding distance of the surface, and it has no ordinary hydrogen bond.", "energy_from_the_same_zero_eV": -0.49}], "structure": {"about": "In Å, from the slab's nearest atom, with z along the outward normal.", "cell_ang": [[12.857, 0.0, 0.0], [-2.052, 12.692, 0.0], [0.0, 0.0, 29.0]], "adsorbate": ["Si 0.67 1.10 3.45", "H 1.28 0.35 2.34", "H 0.47 0.28 4.66", "I -1.52 1.94 2.74", "I 2.14 2.96 4.03"], "nearest_atoms_of_the_slab": ["O 0.00 0.00 0.00", "H 0.09 4.08 1.75", "H 3.44 4.16 1.65", "O 4.12 1.25 1.07", "Si 1.03 0.84 -0.93", "O 2.51 0.23 -0.74", "O 1.12 2.39 -0.45", "O -1.58 -1.71 1.36", "O -3.70 3.22 0.03", "O 0.43 4.55 0.98", "O 4.11 4.83 1.48", "Si -1.28 -0.99 -0.07", "O -1.22 3.37 -0.84"]}}, "orbital_levels_from_the_vacuum_eV": {"about": "A thin slab's edges differ from a thick crystal's, and may be those of either face. An empty level within 1.2 eV of the vacuum is left out.", "r²SCAN+rVV10": {"clean_slab_over_the_whole_zone": {"highest_filled": -8.31, "lowest_empty": -1.59}, "free_adsorbate": {"highest_filled": -6.93, "lowest_empty": -2.03}, "with_the_adsorbate_on_the_mesh": {"highest_filled": -7.14, "lowest_empty": -2.22, "shares_of_those_on_the_adsorbate": [0.93, 0.92]}}, "HSE06": {"clean_slab_over_the_whole_zone": {"highest_filled": -9.17, "lowest_empty": -1.4}, "free_adsorbate": {"highest_filled": -7.38, "lowest_empty": -1.9}, "with_the_adsorbate_on_the_mesh": {"highest_filled": -7.56, "lowest_empty": -2.01, "shares_of_those_on_the_adsorbate": [0.94, 0.91]}}}, "runs_below": "They are those on the slab with its adsorbate, and any that ran out of memory. The references' had like inputs, and are left out with their warnings. The first steps were stopped after six on purpose, which the DFT code can call a failure.", "run_times": ["search for poses with the learned potential PET-MAD-S 1.6.0 and D3 (117 atoms): 1,617 s on 16 vCPUs (AMD EPYC).", "r²SCAN+rVV10 first steps from several poses in the DFT code, 3 runs (117 atoms): 192 to 548 s each on 8 vCPUs (AMD EPYC).", "r²SCAN+rVV10 relaxation, 4 runs (117 atoms): 131 to 230 s each on 8 vCPUs (AMD EPYC).", "r²SCAN+rVV10 forces at displaced structures, for vibrations, in the DFT code (117 atoms): 1,051 s on 8 vCPUs (AMD EPYC).", "r²SCAN+rVV10 single point, 2 runs (117 atoms): 128 to 236 s each on 8 vCPUs (AMD EPYC).", "run in the DFT code that needed more memory: 169 s on 8 vCPUs (AMD EPYC).", "r²SCAN+rVV10 single point (117 atoms): 94 s on 16 vCPUs (Intel Xeon).", "rev-vdW-DF2 and RPBE single points (117 atoms): 60 s on 8 vCPUs (AMD EPYC).", "HSE06 single point (117 atoms): 12 s on one H200.", "ωB97M-V single point (117 atoms): 26 s on one H100."]}